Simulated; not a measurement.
{"formula": "BaCu3Ge2", "space_group": "C2/m", "property": "relaxed structure and formation energy", "method": {"name": "r²SCAN", "program": "dft", "known_error": "On alloys and other crystals with few anions or none in our tests, it missed measured formation enthalpies by 0.05 eV per atom and volumes by 1.5% on average. Its competing phases and elements may have used any of our builds. Put on one zero, their energies agreed within 0.13 meV per atom in nine of ten, but about one magnetic run in fifty ended in another state."}, "notes": ["A learned potential took the relaxation's first steps, and DFT finished it. No distortion of lower symmetry was looked for, except any that an order of spins or orbitals brings, so the crystal may be unstable against one.", "The hull is built from a list of measured and predicted phases of these elements, in the same method. Most of those were relaxed by a learned potential and then loosely by DFT, which in a few left the potential's cell as it was.", "In our tests the cohesive energies of 22 transition metals missed by 0.4 eV per atom on average, and a compound carries its elements' errors in proportion.", "The states at the Fermi level are averaged over about 0.1 eV.", "A label such as Cu1 counts that element's sites, in the structure's order.", "The formation energy is relative to bcc Ba, fcc Cu and diamond Ge.", "Our list of phases has no other structure of this formula, so none was compared."], "structure": {"cell": {"a": 16.015, "b": 4.147, "c": 7.471, "beta": 112.96}, "sites": [["Ba", "4i", 0.1521, 0, 0.0718], ["Cu", "4i", 0.0257, 0, 0.3679], ["Cu", "4i", 0.3085, 0, 0.5404], ["Cu", "4i", 0.4171, 0, 0.3746], ["Ge", "4i", 0.1778, 0, 0.636], ["Ge", "4i", 0.4728, 0, 0.7867]], "relaxed_in": "r²SCAN", "before_relaxation": {"source": "a calculated one from the Alexandria database", "space_group": "C2/m", "cell": {"a": 16.148, "b": 4.211, "c": 7.466, "beta": 112.94}, "sites": [["Ba", "4i", 0.154, 0, 0.0748], ["Cu", "4i", 0.0227, 0, 0.361], ["Cu", "4i", 0.3091, 0, 0.5422], ["Cu", "4i", 0.4165, 0, 0.3687], ["Ge", "4i", 0.1758, 0, 0.6338], ["Ge", "4i", 0.4737, 0, 0.7956]]}}, "values": {"formation_energy_eV_per_atom": -0.262, "energy_above_hull_meV_per_atom": 54, "cohesive_energy_eV_per_atom": 3.84, "band_gap_eV": 0.0, "states_at_fermi_level_per_eV_per_atom": 0.38, "unenhanced_sommerfeld_coefficient_mJ_per_K2_per_mol_of_atoms": 0.9, "density_g_per_cm3": 6.88, "volume_Å3_per_atom": 19.04, "magnetic_order": "none", "dimensions_of_bonding": 3, "is_polar": false, "nearest_neighbours_Å": {"Cu–Ge": 2.38, "Ba–Ge": 3.33}, "neighbours": {"Ba": "7 Ge (2 at 3.33, 3 at 3.44 and 2 at 3.51 Å), 8 Cu at 3.41 to 3.95 Å and 4 Ba (2 at 4.15 and 2 at 4.23 Å) [1 more Ge at 4.07 Å]", "Cu1": "3 Ge (2 at 2.38 and 1 at 2.48 Å), 5 Cu (1 at 2.42, 2 at 2.72 and 2 at 2.73 Å) and 2 Ba at 3.41 and 3.53 Å [2 more Cu at 3.23 Å]", "Cu2": "4 Ge (1 at 2.46, 2 at 2.51 and 1 at 2.56 Å), 3 Cu (1 at 2.50 and 2 at 2.70 Å) and 3 Ba at 3.42 Å [2 more Cu at 3.23 Å]", "Cu3": "4 Ge (1 at 2.49, 2 at 2.55 and 1 at 2.85 Å), 6 Cu at 2.50 to 2.73 Å and 2 Ba at 3.71 Å", "Ge1": "6 Cu at 2.46 to 2.55 Å and 3 Ba at 3.44 Å [1 more Cu at 3.25 Å]", "Ge2": "5 Cu at 2.38 to 2.85 Å, 1 Ge at 2.96 Å and 4 Ba (2 at 3.33 and 2 at 3.51 Å)"}, "lowest_mixture_of_other_formulas": [{"formula": "BaGe2", "space_group": "Pnma", "share_of_atoms": 0.5, "formation_energy_eV_per_atom": -0.631, "structure_is_from": "the Materials Project"}, {"formula": "Cu", "share_of_atoms": 0.5}], "energy_above_that_mixture_meV_per_atom": 54}, "notes_on_the_results": {"notes": ["The relaxed crystal is itself among the listed phases, one from Alexandria.", "No lower state came from starting with parallel spins."]}, "run_times": {"relaxation_and_ground_state": ["The learned potential PET-MAD, first guess at the structure, which DFT may not use (12 atoms): 20 s on 4 vCPUs (AMD EPYC).", "r²SCAN single point, 5 runs (12 atoms): from 12 s (48 k-points, spin-polarised) to 64 s (432 k-points) on 4 vCPUs, summing to 2.4 min.", "r²SCAN relaxation, 2 runs (12 atoms): 15 s (200 k-points, 6 steps) and 36 s (432 k-points, 5 steps) on 16 vCPUs.", "r²SCAN single point with band energies (12 atoms, 200 k-points, bands at 282 k-points): 35 s on 4 vCPUs (AMD EPYC).", "Together these used 27 vCPU-minutes."]}}